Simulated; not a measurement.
{"formula": "Ba3Ag2Zn2", "space_group": "Immm", "property": "plasma frequency and Fermi velocity", "method": {"name": "r²SCAN", "program": "The DFT code and BoltzTraP2 26.3.1", "known_error": "In our tests on 28 metals, its plasma frequencies missed the measured ones by 13% in the median and were mostly too high, most of all in the magnets Fe and FeSn, at 1.7 and 2.6 times the measured."}, "notes": ["BoltzTraP2 interpolated the bands from 192 irreducible k-points. The sums over the Fermi surface are at 300 K, without spin–orbit coupling. The plasma frequency is Drude's, unscreened. All electrons are taken to have one mean free path λ, which isn't calculated. Correlations that make electrons heavier are left out."], "values": {"plasma_frequency_eV": 3.25, "rms_fermi_velocity_1e5_m_per_s": 4.03, "resistivity_times_mean_free_path_1e-16_ohm_m2": 21.1, "lowest_plasma_frequency_eV": 2.8, "highest_plasma_frequency_eV": 3.91, "resistivity_times_mean_free_path_along_best_axis_1e-16_ohm_m2": 15.8, "resistivity_times_mean_free_path_along_worst_axis_1e-16_ohm_m2": 27.0}, "structure": {"cell": {"a": 4.655, "b": 4.762, "c": 20.934}, "sites": [["Ba", "2a", 0, 0, 0], ["Ba", "4j", 0.5, 0, 0.3195], ["Ag", "4j", 0.5, 0, 0.1293], ["Zn", "4i", 0, 0, 0.4381]], "relaxed_in": "r²SCAN", "starting_structure": "a calculated one from the Alexandria database"}, "ground_state": {"method": "r²SCAN", "program": "dft", "energy_above_hull_meV_per_atom": 23, "magnetic_order": "none"}, "notes_on_the_results": {"notes": ["The plasma frequency is 3.91 eV along b, 2.94 along a and 2.80 along c, with a root mean square of 3.25. On their own k-mesh, these sums have 0.83 states per eV and atom at the Fermi level.", "The resistivity times λ is 15.8 × 10⁻¹⁶ Ω m² along b, 24.0 along a and 27.0 along c, with a harmonic mean of 21.1."]}, "run_times": {"this_property": ["r²SCAN single point with band energies (7 atoms, 200 k-points, bands at 73 k-points): 24 s on 4 vCPUs (AMD EPYC).", "r²SCAN single point with band energies, 2 runs (7 atoms, 200 k-points): 13 s (bands at 192 k-points) and 14 s (bands at 320 k-points) on 16 vCPUs (AMD EPYC).", "BoltzTraP2, band interpolation and Boltzmann transport, 2 runs (7 atoms, 6 bands): 3 s (73 irreducible k-points) and 4 s (192 irreducible k-points) on 4 vCPUs (AMD EPYC).", "Together these used 9.3 vCPU-minutes."]}}